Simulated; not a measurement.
{"formula": "Tl2CdSiS4", "space_group": "I-42m", "property": "relaxed structure and formation energy", "method": {"name": "r²SCAN+rVV10", "program": "our DFT code"}, "notes": ["A learned potential took the relaxation's first steps, and DFT finished it. No distortion of lower symmetry was looked for, except any that an order of spins or orbitals brings, so the crystal may be unstable against one.", "The values with spin–orbit coupling rest on a further run, with no atom moved. All the others leave it out. In our tests on six compounds, our DFT code and VASP differed by 0.01 eV per atom on average in the coupling's effect on the formation energy.", "The hull is built from a list of measured and predicted phases of these elements, in the same method. Most of those were relaxed by a learned potential and then loosely by DFT, which in a few left the potential's cell as it was.", "Without spin–orbit coupling, which lowers free atoms of Tl, Pb, Bi and Po, the cohesive energy is too high.", "Our list of phases has no other structure of this formula, so none was compared.", "The gap in r²SCAN+rVV10 is typically 20 to 30% too narrow, by our tests.", "With spin–orbit coupling a gap in r²SCAN+rVV10 is usually too narrow, so it needn't be nearer the real one than the gap without."], "structure": {"cell": {"a": 7.723, "c": 6.455}, "sites": [["Tl", "4c", 0, 0.5, 0], ["Cd", "2a", 0, 0, 0], ["Si", "2b", 0, 0, 0.5], ["S", "8i", 0.1563, 0.1563, 0.2975]], "relaxed_in": "r²SCAN+rVV10", "before_relaxation": {"source": "a calculated one, made by putting other elements into a structure from the Materials Project or the Crystallography Open Database and relaxing it with the learned potential PET-OMat", "space_group": "I-42m", "cell": {"a": 7.916, "c": 6.572}, "sites": [["Tl", "4c", 0, 0.5, 0], ["Cd", "2a", 0, 0, 0], ["Si", "2b", 0, 0, 0.5], ["S", "8i", 0.1528, 0.1528, 0.2986]]}}, "values": {"formation_energy_eV_per_atom": -0.701, "energy_above_hull_meV_per_atom": 14, "cohesive_energy_eV_per_atom": 3.6, "band_gap_eV": 1.33, "gap_is_direct": false, "least_direct_gap_eV": 1.36, "density_g_per_cm3": 5.84, "volume_Å3_per_atom": 24.07, "magnetic_order": "none", "formation_energy_with_spin_orbit_eV_per_atom": -0.662, "band_gap_with_spin_orbit_eV": 1.11, "least_direct_gap_with_spin_orbit_eV": 1.13, "dimensions_of_bonding": 3, "is_polar": false, "nearest_neighbours_Å": {"Si–S": 2.15, "Cd–S": 2.57, "Tl–S": 3.2}, "neighbours": {"Tl": "8 S (4 at 3.20 and 4 at 3.49 Å) and 2 Tl at 3.23 Å", "Cd": "4 S at 2.57 Å [CdS₄, with angles of 83 and 124°]", "Si": "4 S at 2.15 Å [SiS₄ tetrahedron, angles 105 to 112°]", "S": "1 Si at 2.15 Å, 1 Cd at 2.57 Å (Si–S–Cd 86°) and 4 Tl (2 at 3.20 and 2 at 3.49 Å)"}, "shortest_distances_of_other_pairs_Å": {"Cd–Si": 3.23, "Tl–Cd": 3.86, "Tl–Si": 3.86}, "lowest_mixture_of_other_formulas": [{"formula": "Tl2SiS3", "space_group": "P-1", "share_of_atoms": 0.75, "formation_energy_eV_per_atom": -0.691, "structure_is_from": "the Materials Project"}, {"formula": "CdS", "space_group": "P6_3mc", "share_of_atoms": 0.25, "formation_energy_eV_per_atom": -0.786, "structure_is_from": "the Materials Project"}], "energy_above_that_mixture_meV_per_atom": 14}, "notes_on_the_results": {"notes": ["Through its 8 S, Tl shares faces with 2 Tl, edges with 4 Tl, 2 Cd and 2 Si, and corners with 8 Tl, 4 Cd and 4 Si. Through its 4 S, Cd shares edges with 4 Tl and 2 Si, and corners with 8 Tl. Through its 4 S, Si shares edges with 4 Tl and 2 Cd, and corners with 8 Tl.", "The formation energy is relative to hcp Tl, hcp Cd, diamond Si and orthorhombic S₈.", "No moments survive from a start with parallel spins.", "The band gap is indirect, from a point near k = (0, 0, 0.75) to the zone-boundary point k = (1, 0, 0). At their nearest, the two edges' k-points lie 0.24 Å⁻¹ apart. The least direct gap lies at the zone-boundary point k = (1, 0, 0). Here k is in the reciprocal axes of the conventional cell."], "on_the_method": {"known_error": "On compounds with a large volume per atom in our tests, it missed measured formation enthalpies by 0.06 eV per atom and volumes by 1.7% on average. Its competing phases and elements may have used any of our builds. Put on one zero, their energies agreed within 0.13 meV per atom in nine of ten, but about one magnetic run in fifty ended in another state."}}, "run_times": {"relaxation_and_ground_state": ["The learned potential PET-MAD, first guess at the structure, which DFT may not use (8 atoms): 16 s on 4 vCPUs (Intel Xeon).", "Our DFT code, r²SCAN+rVV10 single point, 2 runs (8 atoms): 8 s (3×3×3 k-mesh) and 18 s (45 k-points, spin-polarised) on 4 vCPUs (Intel Xeon).", "Our DFT code, r²SCAN+rVV10 relaxation, 2 runs (8 atoms): 8 s (192 k-points, 3 steps) and 27 s (45 k-points, 6 steps) on 4 vCPUs (AMD EPYC).", "Our DFT code, r²SCAN+rVV10 single point with band energies, 2 runs (8 atoms, 45 k-points): 10 s (bands at 37 k-points) and 11 s (bands at 9 k-points) on 4 vCPUs (Intel Xeon).", "Our DFT code, r²SCAN+rVV10+SOC single point with band energies, 2 runs (8 atoms, 3×3×3 k-mesh): 6 s (with a search for the band edges over many further k-points) and 14 s (bands at 9 k-points) on 4 vCPUs.", "Together these used 7.9 vCPU-minutes."]}}